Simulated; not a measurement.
{"series": "Loss of NH3 from MCl3(NH3) as a neutral molecule, in the gas", "what_changes": "the central atom, M", "about": "These values are gathered from the members' own records, and the series may have further members that aren't given here. A pair of members is compared in the methods that have both. The methods disagree on it if two put it in opposite orders, each by more than any stated margin, and it's otherwise too close to tell if one is within that margin. Signs are counted likewise. A percentage is null where the mean size is within the margin. Agreement between methods doesn't show that they're right.", "quantities": [{"quantity": "the reaction's enthalpy at 298 K, in kJ/mol", "methods_and_checks": ["Single points, in Gaussian bases, on PBE0-D3(BJ) structures, with shared vibrational and spin–orbit terms. CCSD(T) is in a triple-zeta basis, with MP2's correction to quadruple zeta. A member may never have been made. The check that follows covers only the members that are marked as within it. On 25 measured binding enthalpies of neutral ligands (mostly CO on transition metals, and amines and ethers on group 13), ωB97M-V is off by a mean of 13 kJ/mol (12%), and misses the marks that were set beforehand."], "members": [{"member": "ScCl3(NH3)", "ωB97M-V": 152.0, "PBE0-D3(BJ)": 151.8, "r²SCAN-D4": 151.3, "ωB97M(2)": 155.8, "CCSD(T)": 160.3}, {"member": "YCl3(NH3)", "ωB97M-V": 142.7, "PBE0-D3(BJ)": 142.1, "r²SCAN-D4": 141.9, "ωB97M(2)": 144.5, "CCSD(T)": 145.1}, {"member": "LaCl3(NH3)", "ωB97M-V": 117.1, "PBE0-D3(BJ)": 115.8, "r²SCAN-D4": 113.0, "ωB97M(2)": 119.4, "CCSD(T)": 119.4}, {"member": "BCl3(NH3)", "note": "It's within the check.", "ωB97M-V": 100.4, "PBE0-D3(BJ)": 104.9, "r²SCAN-D4": 97.6, "ωB97M(2)": 100.8, "CCSD(T)": 99.2}, {"member": "AlCl3(NH3)", "note": "It's within the check.", "ωB97M-V": 154.6, "PBE0-D3(BJ)": 157.8, "r²SCAN-D4": 157.4, "ωB97M(2)": 155.3, "CCSD(T)": 153.7}, {"member": "GaCl3(NH3)", "note": "It's within the check.", "ωB97M-V": 126.5, "PBE0-D3(BJ)": 127.7, "r²SCAN-D4": 129.2, "ωB97M(2)": 128.2, "CCSD(T)": 127.3}, {"member": "InCl3(NH3)", "note": "It's within the check.", "ωB97M-V": 120.6, "PBE0-D3(BJ)": 119.3, "r²SCAN-D4": 121.8, "ωB97M(2)": 122.1, "CCSD(T)": 119.5}, {"member": "SbCl3(NH3)", "ωB97M-V": 40.2, "PBE0-D3(BJ)": 42.5, "r²SCAN-D4": 42.0, "ωB97M(2)": 38.5, "CCSD(T)": 36.8}], "agreement": {"margin": 4.0, "all methods": {"on_each_member's_sign": {"agree": 8, "disagree": 0}, "on_each_pair's_order": {"agree": 26, "disagree": 1, "too_close_to_tell": 1}}, "PBE0-D3(BJ) against ωB97M-V": {"on_each_member's_sign": {"agree": 8, "disagree": 0}, "on_each_pair's_order": {"agree": 26, "disagree": 0, "too_close_to_tell": 2}, "mean_difference": 0.975, "mean_absolute_difference_as_percent_of_the_mean_size": 1.5, "mean_absolute_difference_in_changes_between_members_as_percent_of_their_mean_size": 6.4}, "r²SCAN-D4 against ωB97M-V": {"on_each_member's_sign": {"agree": 8, "disagree": 0}, "on_each_pair's_order": {"agree": 26, "disagree": 0, "too_close_to_tell": 2}, "mean_difference": 0.0125, "mean_absolute_difference_as_percent_of_the_mean_size": 1.8, "mean_absolute_difference_in_changes_between_members_as_percent_of_their_mean_size": 7.5}, "ωB97M(2) against ωB97M-V": {"on_each_member's_sign": {"agree": 8, "disagree": 0}, "on_each_pair's_order": {"agree": 26, "disagree": 0, "too_close_to_tell": 2}, "mean_difference": 1.31, "mean_absolute_difference_as_percent_of_the_mean_size": 1.5, "mean_absolute_difference_in_changes_between_members_as_percent_of_their_mean_size": 4.5}, "CCSD(T) against ωB97M-V": {"on_each_member's_sign": {"agree": 8, "disagree": 0}, "on_each_pair's_order": {"agree": 26, "disagree": 0, "too_close_to_tell": 2}, "mean_difference": 0.9, "mean_absolute_difference_as_percent_of_the_mean_size": 2.1, "mean_absolute_difference_in_changes_between_members_as_percent_of_their_mean_size": 9.8}}}, {"quantity": "the length of the bond that breaks, in Å", "methods_and_checks": ["Relaxed in PBE0-D3(BJ), in the DFT code. On 33 measured gas-phase bond lengths, PBE0-D3(BJ) is off by a mean of 0.009 Å (0.5%), and passes the marks that were set beforehand."], "members": [{"member": "ScCl3(NH3)", "PBE0-D3(BJ)": 2.253}, {"member": "YCl3(NH3)", "PBE0-D3(BJ)": 2.421}, {"member": "LaCl3(NH3)", "PBE0-D3(BJ)": 2.603}, {"member": "BCl3(NH3)", "PBE0-D3(BJ)": 1.612}, {"member": "AlCl3(NH3)", "PBE0-D3(BJ)": 1.994}, {"member": "GaCl3(NH3)", "PBE0-D3(BJ)": 2.061}, {"member": "InCl3(NH3)", "PBE0-D3(BJ)": 2.284}, {"member": "SbCl3(NH3)", "PBE0-D3(BJ)": 2.669}]}]}